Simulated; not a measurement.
{"formula": "La2Zr2O7", "space_group": "Fd-3m", "property": "surface energy and band edges", "of": {"face": "(1 1 1)", "terminations": ["3 O, with O at 0.27 Å beneath it as cut", "3 O, with LaZr3 at 0.51 Å beneath it as cut"]}, "method": {"name": "r²SCAN on a slab", "program": "dft"}, "notes": ["The cut breaks 7.9 La–O (2.34 to 2.64 Å) and 5.9 Zr–O (2.11 Å) bonds per nm², for the two new faces together.", "The slab's two sides differ, so its energy and stress are their means, and any pair of numbers is in the order of the terminations.", "The slab is bare and stoichiometric. A learned potential (PET-OMat) chose its cut.", "The remaining notes are on the crystal's structure and ground state.", "The gap in r²SCAN is typically 20 to 30% too narrow, by our tests."], "caution": "Some of these results are doubtful; see the notes after them.", "values": {"mean_surface_energy_J_per_m2": null, "ionisation_energy_eV": null, "electron_affinity_eV": null}, "structure": {"origin_choice": 2, "cell": {"a": 10.814}, "sites": [["La", "16c", 0, 0, 0], ["Zr", "16d", 0.5, 0.5, 0.5], ["O", "8a", 0.125, 0.125, 0.125], ["O", "48f", 0.4184, 0.125, 0.125]], "relaxed_in": "r²SCAN", "starting_structure": "a measured one from the Crystallography Open Database", "slab": {"atoms": 66, "thickness_A": 18.7, "surface_cell": {"a": 7.65, "b": 7.65, "gamma": 120.0}}}, "ground_state": {"method": "r²SCAN", "program": "dft", "energy_above_hull_meV_per_atom": 0, "magnetic_order": "none"}, "notes_on_the_results": {"notes": ["As cut, the slab has an electric field inside, from a polar cut or from charge that passes between its sides, and it wasn't relaxed. Another termination of this face needn't have one. Such a field tilts a slab's levels, and makes its energy depend on its thickness. So its figures are unreliable, and none is given as a value.", "The remaining notes are on the crystal's structure and ground state.", "Learned potentials relaxed some other structures of this formula and put them higher, and DFT didn't calculate them, so one may still be lower."], "on_the_method": {"known_error": "None applies, since it gives no value."}}, "run_times": {"this_property": ["The learned potential PET-OMat, first guess at the structure, which DFT may not use (22 atoms): 8 s on 4 vCPUs (AMD EPYC).", "The learned potential PET-OMat, screening and relaxations of candidate slabs, 7 runs: from 75 s (at most 128 atoms, 1 face) to 5.2 min (at most 200 atoms, 1 face) on 16 vCPUs, summing to 18 min.", "r²SCAN single point, 23 runs: from 14 s (22 atoms, 66 k-points) to 77 min (176 atoms, 6 k-points, cell with vacuum) on 16 vCPUs, summing to 4.3 h.", "r²SCAN single point, 6 runs (22 atoms): from 7 s (36 k-points) to 28 s (90 k-points) on 4 vCPUs (AMD EPYC), summing to 94 s.", "r²SCAN single point, 8 runs (cell with vacuum): from 29 min (132 atoms, 40 k-points) to 2.8 h (176 atoms, 32 k-points) on 32 vCPUs (AMD EPYC), summing to 7.7 h.", "r²SCAN relaxation in a fixed cell, 2 runs (3 k-points, cell with vacuum): 12 min (110 atoms, 6 steps) and 52 min (176 atoms, 9 steps) on 16 vCPUs (AMD EPYC).", "r²SCAN single point with band energies (176 atoms, 6 k-points, bands at 10 k-points, cell with vacuum): 36 min on 16 vCPUs (AMD EPYC).", "r²SCAN single point with band energies, 2 runs (22 atoms, bands at 1 k-point): 3 s (16 k-points) and 6 s (3×3×3 k-mesh) on 4 vCPUs (AMD EPYC).", "HSE06 single point (22 atoms, 16 k-points): 33 s on 16 vCPUs (Intel Xeon).", "HSE06 single point (110 atoms, 2 k-points, cell with vacuum): 96 min on 32 vCPUs (Intel Xeon).", "Together these used 400 vCPU-hours.", "These runs were for 11 cuts of its faces together."]}}